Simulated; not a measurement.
{"formula": "MgZnO2", "space_group": "Pmc2_1", "property": "a dopant's or impurity's charge states, levels and formation energy", "of": {"defect": "Al on Zn's site"}, "series": ["Guests on Zn's site in MgZnO2 (Pmc2_1)", "Al on Zn's site in different crystals"], "results": {"r²SCAN": {"method": {"name": "r²SCAN supercell at one k-point, searched from several starting structures in PBEsol, corrected for its size, and set against HSE06's band edges, with the energies of the states that are stable or nearly so from a larger supercell of 160 atoms", "program": "VASP 6.6.1 for the supercells and the alignment of the band edges, and our DFT code for the host's permittivities, gap in HSE06 and competing phases, with our own scripts for the search, the relaxations and the size correction", "known_error": "As it's run here, 16 levels of single donors were 0.12 eV from measured ones on average, or 39% of their mean depth. It gave no value for 4 more, which may be the harder ones. The tests of the method as it's run here weren't blind: the calculation, and our rules for which values count, were refined after results on those cases had been seen, though nothing was fitted to them. With earlier builds and no larger supercell, a blind test missed our pass mark on 20 donors, whose depths were 0.15 eV from measured ones on average (75% of the mean depth). Formation energies were checked only for 8 interstitial 3d metals in Si, and were 0.43 eV (16%) from measured ones on average, and mostly too low.", "formation_energies": "They are VASP's, all raised by 0.03 eV, which is our DFT code's difference from it on single points at a charge of +1, each with its own elements. That is because VASP's PAW files here are lighter."}, "values": {"host_band_gap_in_HSE06_eV": 3.87, "stable_charges": [1, 0], "further_charges_may_be_stable": true, "transition_levels": [{"charges": "+1/0", "rests_on": "a hydrogen-like model with r²SCAN's band mass", "above_valence_band_eV": 3.78, "below_conduction_band_eV": 0.08, "kind": "shallow donor"}], "formation_energy_with_fermi_level_at_valence_band_top_eV": {"+1": -2.85, "0": 0.94}, "formation_energy_with_fermi_level_in_mid_gap_eV": -0.91, "growth_for_these_energies": {"favours_the_defect": "most", "chemical_potentials_from_elements_at_0_K_eV": {"Al": -3.57, "Zn": 0.0}, "in_equilibrium_with": ["the phases into which the crystal would decompose, in its place", "elemental Zn", "solid ZnO from the Materials Project", "solid ZnAl₂O₄ from the Materials Project"]}}, "bader_charges": {"method": "Bader's partition of r²SCAN's density in our DFT code, on VASP's structures and spins, in units of e. They are usually much smaller than formal charges.", "by_the_cell's_charge": {"+1": {"guest": 2.56, "atom_that_it_replaces": 1.27, "nearest_neighbours": [{"element": "O", "count": 4, "mean_charge": -1.65, "in_the_perfect_crystal": -1.5}]}}}, "second_code": {"method": "Our DFT code repeated the stable states in r²SCAN as single points on VASP's structures and spins, with its own PAW files and its own energies of the elements. It then searched each for a lower electronic state, with the spin free and the atoms held. The structures, the band edges, any change in a larger supercell and any hydrogen-like estimate are taken from the first calculation, so those aren't checked.", "formation_energy_from_the_elements_in_mid_gap": {"VASP_eV": -4.51, "dft_eV": -4.49, "difference_as_percent": 0.6}, "search_by_charge": {"+1": "It found no state more than 0.05 eV lower."}}}, "HSE06": {"method": {"name": "HSE06 supercell at one k-point, with the atoms relaxed from where r²SCAN left them after a search in PBEsol, and corrected for its size, with r²SCAN's changes of energy in a larger supercell of 160 atoms", "program": "Our DFT code, after the semilocal runs in VASP 6.6.1, with our own scripts for the search, the relaxations and the size correction", "known_error": "As it's run here, 19 levels of single donors were 0.10 eV from measured ones on average, or 32% of their mean depth. It gave no value for 1 more, which may be the harder ones. The tests of the method as it's run here weren't blind: the calculation, and our rules for which values count, were refined after results on those cases had been seen, though nothing was fitted to them. With an earlier build of VASP, no larger supercell and the atoms held, a blind test missed our pass mark on 20 donors, whose depths were 0.13 eV from measured ones on average (59% of the mean depth)."}, "values": {"host_band_gap_eV": 3.87, "stable_charges": [1, 0], "further_charges_may_be_stable": true, "transition_levels": [{"charges": "+1/0", "rests_on": "a hydrogen-like model with r²SCAN's band mass", "above_valence_band_eV": 3.78, "below_conduction_band_eV": 0.08, "kind": "shallow donor"}]}}, "DD-RSH-CAM": {"method": {"name": "DD-RSH-CAM supercell at one k-point, with the atoms relaxed from where r²SCAN left them after a search in PBEsol, and corrected for its size, with r²SCAN's changes of energy in a larger supercell of 160 atoms", "program": "Our DFT code, after the semilocal runs in VASP 6.6.1, with our own scripts for the search, the relaxations and the size correction", "known_error": "As it's run here, 20 levels of single donors were 0.15 eV from measured ones on average, or 50% of their mean depth, and mostly too deep. The tests of the method as it's run here weren't blind: the calculation, and our rules for which values count, were refined after results on those cases had been seen, though nothing was fitted to them. With an earlier build of VASP, no larger supercell and the atoms held, a blind test missed our pass mark on 17 donors, whose depths were 0.19 eV from measured ones on average (79% of the mean depth)."}, "values": {"host_band_gap_eV": 5.73, "stable_charges": [1, 0], "further_charges_may_be_stable": true, "transition_levels": [{"charges": "+1/0", "rests_on": "a hydrogen-like model with r²SCAN's band mass", "above_valence_band_eV": 5.65, "below_conduction_band_eV": 0.08, "kind": "shallow donor"}]}}}, "agreement": "The functionals r²SCAN, HSE06 and DD-RSH-CAM agree that this defect can turn positive (a donor level), and that it is stable at a charge of +1 and 0. A level counts here however deep it is, and needn't dope the crystal. Further charges may be stable in each. The one level that can be compared is (+1/0): r²SCAN, HSE06 and DD-RSH-CAM make it shallow by the same hydrogen-like model, and differ by 1% of the gap. These results aren't independent: the hybrids start from r²SCAN's structures and spins, or from each other's, and try no other charge, and r²SCAN takes HSE06's band edges.", "formation_energy_from_the_elements_in_mid_gap": {"about": "The guest comes from its element at 0 K, and any atom that it replaces returns to its own, so no compound limits their chemical potentials. The Fermi level is in the middle of HSE06's gap, and each method has its own lowest charge there. The elements have r²SCAN's structures and magnetic orders in each method, but for weak moments and moves worth under 0.05 eV, and any change that r²SCAN found in a larger supercell is added in each. Unless it's noted otherwise, the r²SCAN and rev-vdW-DF2 values are VASP's, shifted by our DFT code's difference from it on single points in r²SCAN. The HSE06 value comes from the same code and supercells as its levels, with no dispersion forces. The rev-vdW-DF2 value comes from single points in VASP on r²SCAN's structures and spins, at each charge within 0.5 eV of the lowest in r²SCAN. HSE06's and rev-vdW-DF2's formation energies haven't been checked against measurements.", "r²SCAN": {"program": "VASP, shifted towards our DFT code", "charge": 1, "energy_eV": -4.49}, "HSE06": {"program": "our DFT code", "charge": 1, "energy_eV": -4.43, "by_charge_with_fermi_level_at_valence_band_top_eV": {"+1": -6.36}}, "rev-vdW-DF2": {"program": "VASP, shifted towards our DFT code", "charge": 1, "energy_eV": -4.45}, "agreement": {"on_the_sign": "they agree", "spread_eV": 0.06, "spread_as_percent_of_the_mean_size": 1}}, "explaining_quantities": {"about": "These are for the first supercell, and the charges that came out stable, except those whose energy is only an estimate. Each functional relaxes from the last one's structure, and stops once it's predicted to gain under 8 meV more (16 in r²SCAN, after its first step), so distances may be a few hundredths of an Å off its own minimum, or still the last one's. One k-point can split bonds that should be equal, by as much as 6% for a soft centre in a narrow gap, and so a splitting of that size doesn't show a real distortion. A guest's move off its site may be false too. Orbitals are Kohn–Sham ones at the supercell's one k-point, which misses the band edges, and count from that functional's own valence-band top with no correction for the cell's charge, so they aren't transition levels. The nearest atoms needn't all be bonded.", "host_band_edges_on_r²SCAN's_structure_with_the_mean_potentials_aligned": {"r²SCAN": {"valence_band_top_eV": 0.0, "conduction_band_bottom_eV": 2.66}, "HSE06": {"valence_band_top_eV": -0.92, "conduction_band_bottom_eV": 2.95}}, "host_static_permittivity_in_r²SCAN_principal_values": [6.5, 6.9, 7.7], "r²SCAN": {"moments_and_shares": "within VASP's atomic spheres", "nearest_atoms_of_the_replaced_atom_Å": {"O": [1.97, 1.98, 1.98, 1.99]}, "by_charge": {"+1": {"nearest_atoms_Å": {"O": [1.79, 1.79, 1.79, 1.8]}, "guest_off_its_site_Å": 0.01, "largest_move_of_a_host_atom_Å": 0.2, "the_cell's_moment_μB": 0, "highest_filled_orbital": {"eV": -0.1, "percent_on_the_guest": 0}, "lowest_empty_orbital": {"eV": 3.42, "percent_on_the_guest": 1}}}}, "HSE06": {"moments_and_shares": "Hirshfeld's and Voronoi's, in our DFT code", "nearest_atoms_of_the_replaced_atom_Å": {"O": [1.97, 1.98, 1.98, 1.99]}, "by_charge": {"+1": {"nearest_atoms_Å": {"O": [1.79, 1.8, 1.8, 1.8]}, "guest_off_its_site_Å": 0.01, "largest_move_of_a_host_atom_Å": 0.19, "the_cell's_moment_μB": 0, "highest_filled_orbital": {"eV": -0.09, "percent_on_the_guest": 0}, "lowest_empty_orbital": {"eV": 4.65, "percent_on_the_guest": 1}}}}, "DD-RSH-CAM": {"moments_and_shares": "Hirshfeld's and Voronoi's, in our DFT code", "nearest_atoms_of_the_replaced_atom_Å": {"O": [1.98, 1.98, 1.98, 1.99]}, "by_charge": {"+1": {"nearest_atoms_Å": {"O": [1.78, 1.79, 1.79, 1.79]}, "guest_off_its_site_Å": 0.01, "largest_move_of_a_host_atom_Å": 0.2, "the_cell's_moment_μB": 0, "highest_filled_orbital": {"eV": -0.12, "percent_on_the_guest": 0}, "lowest_empty_orbital": {"eV": 6.54, "percent_on_the_guest": 1}}}}}, "structure": {"host": {"relaxed_in": "r²SCAN", "relaxed_by": "our DFT code", "cell": {"a": 3.265, "b": 5.614, "c": 5.153}, "sites": [["Mg", "2a", 0, 0.1706, 0], ["Zn", "2b", 0.5, 0.333, 0.5002], ["O", "2a", 0, 0.1638, 0.6163], ["O", "2b", 0.5, 0.3324, 0.1146]], "starting_structure": "an ordered model of a disordered alloy, made by putting other elements into a structure from the Materials Project or the Crystallography Open Database and relaxing it with the learned potential PET-OMat"}, "defect_in_r²SCAN": {"supercell_vectors_Å": [[-6.529, 5.614, 5.153], [-6.529, 5.614, -5.153], [-6.529, -5.614, 5.153]], "the_16_nearest_atoms_from_the_guest_by_charge_Å": {"+1": [["O", 0.0, 1.71, 0.53], ["O", -1.47, -0.86, 0.56], ["O", 1.47, -0.86, 0.56], ["O", 0.0, -0.01, -1.79], ["O", 0.0, 0.0, 3.16], ["Mg", 1.63, -0.91, -2.56], ["Mg", -1.64, -0.91, -2.57], ["Mg", 1.63, -0.9, 2.59], ["Mg", -1.63, -0.9, 2.59], ["Zn", 0.0, 1.89, -2.57], ["Zn", 0.0, 1.88, 2.6], ["Mg", 1.63, 2.78, 0.01], ["Mg", -1.64, 2.78, 0.01], ["Mg", 1.62, -2.82, 0.01], ["Mg", -1.62, -2.82, 0.01], ["Zn", 3.28, 0.01, 0.01]]}}}, "notes": {"on all the methods": ["Charges from +1 to −1 were calculated, in a supercell of 64 atoms whose images lie 10.0 Å apart. There, at one mean-value k-point, away from Γ, VASP relaxed 16 defect structures with PBEsol, and then, with r²SCAN, the best at each charge that the defect held. A relaxation stops, often at its first step in the second functional, once it is predicted to gain under 4 meV more in the first or 8 meV in the second (16 after its first step), and that gain is counted. One that runs out of steps may have up to 50 meV left. The size correction (after Kumagai and Oba) uses a static permittivity of 6.5 to 7.7 by axis. Of the structures in PBEsol, 4 began from random distortions, at a charge of +1. Where PBEsol left other forms near the best there, the lowest few were relaxed in r²SCAN too. That stage found no clearly lower state that is counted.", "At a charge of −1 the extra electrons spread widely from each of the search's usual starting structures that settled in PBEsol, whose conduction band lies too low. So four distorted starting structures were relaxed again at a k-point where that band lies 1.02 eV higher. None gave a settled structure with those electrons localised in the gap. A DX centre isn't ruled out.", "Only the nearest neighbours are listed, so longer bonds may be left out.", "Every value leaves out spin–orbit coupling, which in r²SCAN hardly changes the host's gap.", "The host was relaxed with its symmetry kept. On a coarser k-mesh that both codes took, VASP's gap with the supercell's PAW files differs from our DFT code's in HSE06 by −0.040 eV (−1.0%), and in DD-RSH-CAM by −0.059 eV (−1.0%). The conduction-band bottom is set by our DFT code's gap, so depths below it from VASP's cells would change by as much against VASP's own.", "DD-RSH-CAM's share of exact exchange comes from the electronic permittivity in r²SCAN, and wasn't made self-consistent. Fitted to the screening in the random-phase approximation on r²SCAN's bands, its inverse range is 1.39 Å⁻¹.", "The search can still miss a lower structure. In 91 settled defects of a random sample, twelve further random starting structures at each charge that they held lowered the least energy at some Fermi level by over 0.1 eV in 11, in r²SCAN's first supercell. The median of those falls was 0.4 eV (17% of the gap), and the largest 1.9 eV. Counting unstable charges too, 27 of 424 states fell by over 0.1 eV. This record's values include no such further random structures.", "To scale any error here, 0.1 eV is 2.6% of this crystal's gap in HSE06. The tests and other runs of ours that the methods' notes cite mostly used earlier builds of the programs."], "on r²SCAN": ["Aligned by the mean electrostatic potential, HSE06's valence-band top lies 0.92 eV below r²SCAN's, and its conduction-band bottom 0.29 eV above r²SCAN's, whose gap is 2.66 eV with the supercell's settings. Unless it is said below, a deep level stays put while those edges move, so its depth changes by that edge's shift.", "With r²SCAN, VASP also relaxed the states that are stable or nearly so in a larger supercell, of 160 atoms whose images lie 13.1 Å apart, and corrected them likewise. That changed their energies by −0.01 eV at +1. The results include those changes, while the structures are the first cell's. Any other charge takes the change of the nearest one that was repeated. Counting from the valence-band top, the first cell alone gave (+1/0) shallow, about 0.084 eV from the conduction-band bottom by a hydrogen-like model.", "The level (+1/0) is shallow: no deeper state of its electron was found by a search that began in PBEsol, and a hydrogen-like model with a calculated band mass of 0.3 free-electron masses binds it by roughly 0.084 eV.", "At a charge of +1, it has 4 O at 1.79 Å, where Zn had 4 O at 1.98 Å.", "These energies put the crystal 51 meV per atom above its competing phases of other formulas, so it is taken as level with them, which narrows the chemical potentials' range or fixes them.", "O₂ is taken as no richer than at 1000 K and 1 bar, and all else is at 0 K. With the Fermi level less than 2.85 eV above the valence-band top its energy is below zero, so it would form until it had pushed the Fermi level back. No growth is in equilibrium with so unstable a crystal. ", "HSE06 often makes so wide a gap too narrow, by a few tenths of an eV or, in the widest, by over 2 eV, so levels may lie further from one edge or both than is given, and one just inside the true gap may be missed. The edges' error also passes into the formation energies of charged states, and of those with a shallow or localised carrier.", "The chemical potentials rest on energies at 0 K in r²SCAN, by our DFT code, of the elements, the host and any competing phases, each relaxed within its symmetry and searched for lower magnetic states in small cells. Those phases were picked from lists of known and predicted crystals by earlier calculations and learned potentials' estimates, so one may have been missed. Unmeasured cells that seem to be only the host with a little of the guest weren't counted."], "on HSE06": ["Our DFT code then relaxed the perfect cell and two of the defect's structures in HSE06, on the same lattice. The perfect cell's atoms moved by up to 0.01 Å, which gained 0.01 eV, and the defect's structures were given the same moves beforehand. The valence-band top and the gap of 3.87 eV are HSE06's by our DFT code for the crystal's own cell, whose atoms were relaxed likewise, but on a k-mesh and with its symmetry kept. That hardly changed the gap.", "At each structure's end our DFT code searched for a lower electronic state, with the net spin free. The atoms were held in that search, so it can miss a state that is lower only once they have moved. For the states that count it found none more than 0.03 eV lower.", "With r²SCAN, VASP also relaxed the states that are stable or nearly so in a larger supercell, of 160 atoms whose images lie 13.1 Å apart, and corrected them likewise. That changed their energies by −0.01 eV at +1. HSE06 wasn't run in that cell, and its energies at those charges are given the same changes. Any other charge takes the change of the nearest one that was repeated.", "As the Fermi level rises through the gap, the defect's charge goes from +1 to 0. (+1/0) is shallow: no deeper state of its electron was found, and a hydrogen-like model with a calculated band mass of 0.3 free-electron masses binds it by roughly 0.084 eV. No negative state was found to be stable in the gap.", "Counting from the valence-band top, the study from r²SCAN's energies, in the same gap, has (+1/0) shallow, about 0.084 eV from the conduction-band bottom by a hydrogen-like model.", "At a charge of +1, it has 4 O at 1.80 Å, where Zn had 4 O at 1.98 Å.", "In HSE06 some of the charge is in a band at a charge of 0, so that state is left out.", "The defect's own relaxation in HSE06 gained 0.01 eV at +1.", "These further numbers aren't settled. A state at a charge of 0 isn't counted, since some of the charge is in a band. If it is counted, then by HSE06's own states, at +1 and 0, (+1/0) lies 0.39 eV inside the conduction band. The energy of so spread an electron depends on the cell. At its one k-point, the perfect crystal's lowest empty level lies 0.88 eV above the conduction-band bottom, and the electron gains up to 0.17 eV by exchange with itself.", "A shallow level's depth isn't the hybrid's own, since the model takes the mass and permittivity that the study in r²SCAN used. HSE06 often makes so wide a gap too narrow, by a few tenths of an eV or, in the widest, by over 2 eV, so levels may lie further from one edge or both than is given, and one just inside the true gap may be missed."], "on DD-RSH-CAM": ["Our DFT code then relaxed the perfect cell and two of the defect's structures in DD-RSH-CAM, on the same lattice. The perfect cell's atoms moved by up to 0.01 Å, which gained 0.01 eV, and the defect's structures were given the same moves beforehand. The valence-band top and the gap of 5.73 eV are DD-RSH-CAM's by our DFT code for the crystal's own cell, whose atoms were relaxed likewise, but on a k-mesh and with its symmetry kept. That widened the gap by 0.01 eV. DD-RSH-CAM's share of exact exchange falls from 100% at short range to 30% at long range, which is the inverse of the crystal's electronic permittivity, and is half way between at 0.3 Å.", "At each structure's end our DFT code searched for a lower electronic state, with the net spin free. The atoms were held in that search, so it can miss a state that is lower only once they have moved. For the states that count it found none more than 0.03 eV lower.", "With r²SCAN, VASP also relaxed the states that are stable or nearly so in a larger supercell, of 160 atoms whose images lie 13.1 Å apart, and corrected them likewise. That changed their energies by −0.01 eV at +1. DD-RSH-CAM wasn't run in that cell, and its energies at those charges are given the same changes. Any other charge takes the change of the nearest one that was repeated.", "As the Fermi level rises through the gap, the defect's charge goes from +1 to 0. (+1/0) is shallow: no deeper state of its electron was found, and a hydrogen-like model with a calculated band mass of 0.3 free-electron masses binds it by roughly 0.084 eV. No negative state was found to be stable in the gap.", "Counting from the valence-band top, the study from r²SCAN's energies, in HSE06's gap of 3.9 eV, has (+1/0) shallow, about 0.084 eV from the conduction-band bottom by a hydrogen-like model.", "At a charge of +1, it has 4 O at 1.79 Å, where Zn had 4 O at 1.98 Å.", "In DD-RSH-CAM some of the charge is in a band at a charge of 0, so that state is left out.", "The defect's own relaxation in DD-RSH-CAM gained 0.01 eV at +1.", "These further numbers aren't settled. A state at a charge of 0 isn't counted, since some of the charge is in a band. If it is counted, then by DD-RSH-CAM's own states, at +1 and 0, (+1/0) lies 0.02 eV below the conduction-band bottom. The energy of so spread an electron depends on the cell. At its one k-point, the perfect crystal's lowest empty level lies 0.90 eV above the conduction-band bottom, and the electron gains up to 0.57 eV by exchange with itself.", "A shallow level's depth isn't the hybrid's own, since the model takes the mass and permittivity that the study in r²SCAN used. In our tests on oxides of Zn, Cd or main-group metals, DD-RSH-CAM's gap was usually wider than the measured one, in nine of them by 0.7 eV on average. So this gap may be too wide, and levels may lie nearer one edge or both than is given."]}, "run_times": ["HSE06 single point, with a search for lower states, in our DFT code (64 atoms): 159 s on 8 vCPUs (AMD EPYC).", "HSE06 relaxation, with a search for lower states, in our DFT code, 3 runs (64 atoms): 133 to 249 s each on 8 vCPUs (AMD EPYC).", "HSE06 band edges of the host in our DFT code (8 atoms): 12 s on 16 vCPUs (AMD EPYC).", "HSE06 relaxation of the host's own cell in our DFT code (8 atoms): 16 s on 8 vCPUs (AMD EPYC).", "HSE06 band edges of the host in our DFT code (8 atoms): 24 s on 8 vCPUs (AMD EPYC).", "DD-RSH-CAM single point, with a search for lower states, in our DFT code (64 atoms): 240 s on 8 vCPUs (AMD EPYC).", "DD-RSH-CAM relaxation, with a search for lower states, in our DFT code, 3 runs (64 atoms): 191 to 1,277 s each on 8 vCPUs (AMD EPYC, Intel Xeon).", "DD-RSH-CAM band edges of the host in our DFT code (8 atoms): 14 s on 16 vCPUs (AMD EPYC).", "DD-RSH-CAM relaxation of the host's own cell in our DFT code (8 atoms): 81 s on 8 vCPUs (Intel Xeon).", "DD-RSH-CAM band edges of the host in our DFT code (8 atoms): 54 s on 8 vCPUs (Intel Xeon).", "HSE06 single point of a reference in our DFT code, 2 runs (1 to 2 atoms): 11 to 28 s each on 8 vCPUs (AMD EPYC).", "r²SCAN single point, with a search for lower states, in our DFT code, 2 runs (64 atoms): 29 to 98 s each on 8 vCPUs (AMD EPYC, Intel Xeon).", "r²SCAN single point of a reference in our DFT code, 2 runs (1 to 2 atoms): 3 to 6 s each on 8 vCPUs (AMD EPYC)."]}